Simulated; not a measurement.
{"material": "amorphous SiO₂/largely crystalline HfO₂ with an oxide layer of 75% La and 25% Tl", "family": "dipole layers between amorphous silica and largely crystalline hafnia", "design": {"dopant": "Tl", "codopant": "La", "share": 75}, "added_cations_1e14_per_cm2": {"La": 5.44, "Tl": 1.81}, "method": "Learned potentials made this structure. NEP89 quenched the two films, and PET-MAD relaxed them, and then, with every mass set to 25 u, melted the middle of the stack at 5000 K, held it at 3200 K for 4.5 ps, cooled it to 1400 K in 9 ps and then to 100 K, and relaxed it. r²SCAN at 500 eV (PAW, Γ point, dipole correction) then relaxed it for up to 12 steps, towards 0.12 eV/Å. Atoms tagged 0 stayed where the potentials put them, and those tagged 2 moved as one body. The undoped stacks' and crystalline oxides' values were calculated beforehand in the DFT code, with the same PAW files. A threshold shift is the vacuum step of a blank, which is the same stack with a layer of HfO₂, less this stack's.", "check_against_measurements": "This method missed its check: for six elements, differences between mean shifts were 0.32 V off, where 0.25 was allowed and predicting no change gives 0.44. That supports a large change's direction, and not its size. The other quantities are unchecked. No measured shift was compared for Tl.", "limits": "There is no silicon channel, gate metal or fixed charge, and the layer was put at the interface by hand. The potentials have no explicit long-range electrostatics. PET-MAD's energies favour large dipoles more than r²SCAN's do, so it probably exaggerates differences between layers. The slab's free faces can set its gap. The melt's height is fixed by an assumed volume for each oxide, which the added thickness mostly repeats.", "note": "This is one small glass. Its step scatters from glass to glass by 0.6 to 1.2 V, depending on the layer, so only the mean of many is a prediction. A state's shares are as the DFT code divides it among the atoms, and another division would give other shares.", "zero_of_the_shifts": "The blank only adds HfO₂ to HfO₂, which should shift nothing, yet its vacuum step lies 0.26 ± 0.05 V from that of the stack with no layer, for an unknown cause. So the zero of these shifts is unsure by about that much, and those from the blank were mostly more negative than the measured ones.", "threshold_shift_of_all_cells_V": {"mean": -0.825, "standard_error": 0.069, "cells": 127, "mean_from_the_stack_with_no_layer": -0.556}, "r2SCAN": {"vacuum_step_hafnia_less_silica_eV": 0.155, "slab_gap_eV": 4.168, "highest_filled_state_shares": {"O": 0.95, "Si": 0.0, "Hf": 0.05, "La": 0.0, "Tl": 0.0}, "lowest_empty_state_shares": {"O": 0.3, "Si": 0.04, "Hf": 0.07, "La": 0.49, "Tl": 0.1}, "threshold_shift_V": -1.845, "largest_force_left_eV_per_angstrom": 0.094, "dopants": {"La": {"effective_coordination_number": 5.05, "oxygen_bond_angstrom": 2.403, "share_of_its_oxygens_on_Si": 0.46, "share_of_its_oxygens_on_Hf": 0.65}, "Tl": {"effective_coordination_number": 5.91, "oxygen_bond_angstrom": 2.829, "share_of_its_oxygens_on_Si": 0.79, "share_of_its_oxygens_on_Hf": 0.21}}, "Si_O_Si_bridges": 41, "oxygens_on_one_Si": 14, "O_O_bonds": 0}, "structure_from_the_learned_potentials": {"cell_angstrom": [10.5, 10.5, 29.0], "elements": "O O O O O O O O O Si O O Si Si O Si Si Si O O O O O O O Si O O O O O Si O O O O O O O O O O Si Si Si O Si O O O Si O O O Si Si O O Si Si Si O Si O Si Si O O Si O Si Si O Hf O O O O O O O Hf Hf O O O Hf Hf O Hf O O O Hf Hf O Hf O O O Hf O O O O O O Hf O O O O Hf O O Hf O Hf Hf O O O O Hf O Hf O O O O O Hf O Hf Hf O Hf Hf O Hf O Hf O O O O O La O O La La La O Tl O La O O Tl La O", "tags": "100100010010101110101101110110001101111000110010000000101110111110110000222121121221112121122211111112121211212221111122122112111222221221222122111111111111111111", "positions_angstrom": [[2.839, 1.996, 9.985], [7.977, 2.748, 6.68], [0.426, 9.484, 7.263], [7.114, 10.209, 10.942], [2.584, 2.646, 5.553], [4.185, 0.449, 6.014], [9.515, 9.741, 5.076], [1.88, 5.464, 9.867], [2.039, 4.202, 7.579], [7.746, 1.691, 7.876], [0.38, 9.193, 11.841], [6.371, 1.012, 7.419], [2.178, 0.752, 9.228], [0.568, 9.525, 5.636], [4.296, 2.314, 12.128], [5.272, 4.95, 9.415], [1.848, 5.093, 11.497], [9.56, 9.828, 8.05], [5.067, 0.818, 9.853], [1.297, 8.131, 5.139], [8.278, 6.124, 10.03], [3.001, 9.848, 9.456], [8.597, 4.931, 5.439], [7.124, 7.761, 11.852], [7.625, 1.977, 9.488], [2.723, 2.306, 12.744], [0.085, 3.268, 6.051], [7.194, 0.684, 17.78], [5.656, 5.965, 10.615], [8.351, 9.051, 7.295], [9.152, 0.88, 7.88], [5.559, 10.349, 6.672], [4.914, 3.5, 9.958], [0.451, 5.654, 12.006], [2.138, 6.81, 7.314], [0.732, 0.568, 9.835], [9.509, 9.299, 9.569], [7.143, 2.215, 12.051], [1.906, 3.482, 11.865], [9.245, 4.48, 8.023], [2.243, 1.184, 7.705], [7.773, 6.522, 7.39], [7.129, 6.252, 11.231], [6.216, 9.105, 11.687], [9.147, 3.828, 6.514], [1.614, 5.299, 5.256], [4.355, 2.132, 10.504], [8.038, 7.598, 5.053], [1.598, 0.23, 5.303], [6.657, 4.666, 8.65], [1.607, 3.85, 6.061], [4.051, 5.562, 8.573], [10.165, 6.702, 6.419], [6.602, 9.758, 5.532], [7.71, 1.218, 10.973], [1.216, 6.734, 5.979], [2.227, 0.8, 12.492], [8.178, 10.304, 15.519], [4.642, 9.798, 9.381], [2.69, 1.112, 6.136], [7.07, 0.818, 16.149], [3.109, 5.729, 12.293], [10.231, 10.152, 10.764], [5.524, 9.694, 13.006], [3.6, 6.116, 13.834], [8.066, 5.465, 8.57], [7.51, 5.217, 12.378], [9.274, 0.843, 11.345], [8.619, 6.443, 6.017], [5.19, 9.317, 7.904], [2.451, 5.576, 8.327], [8.099, 9.102, 5.683], [5.613, 4.022, 22.13], [4.143, 7.523, 23.517], [2.848, 2.276, 23.892], [5.586, 0.364, 15.655], [5.29, 9.272, 23.942], [4.134, 5.627, 19.118], [2.814, 9.194, 14.942], [8.142, 4.024, 21.94], [7.564, 5.118, 15.22], [6.73, 5.772, 22.42], [1.479, 2.276, 22.417], [1.708, 2.341, 20.348], [1.844, 0.598, 18.36], [7.397, 4.23, 17.862], [1.48, 9.274, 22.415], [0.314, 5.517, 18.82], [0.041, 2.272, 23.944], [4.943, 9.133, 14.865], [10.133, 5.31, 16.954], [2.848, 9.277, 23.889], [2.846, 5.779, 23.891], [4.143, 0.522, 23.52], [0.564, 2.218, 18.624], [4.166, 2.222, 19.567], [3.178, 3.939, 19.824], [5.002, 8.786, 10.595], [1.846, 3.928, 18.204], [4.209, 7.574, 13.554], [3.214, 0.452, 19.846], [2.893, 7.524, 21.932], [4.048, 9.189, 19.438], [5.288, 5.772, 23.942], [9.036, 8.8, 18.83], [8.097, 5.775, 23.896], [7.181, 2.301, 20.236], [7.928, 4.183, 19.774], [0.363, 4.025, 22.13], [6.9, 9.329, 20.308], [0.364, 7.525, 22.129], [0.041, 9.274, 23.942], [9.394, 7.524, 23.522], [9.845, 3.677, 19.33], [9.8, 0.737, 19.266], [8.704, 3.89, 16.315], [10.33, 2.494, 16.768], [0.409, 9.513, 18.729], [4.142, 4.022, 23.52], [8.143, 0.524, 21.938], [1.635, 9.277, 20.287], [8.099, 2.276, 23.897], [8.145, 7.523, 21.938], [1.706, 7.941, 16.067], [1.782, 5.716, 20.252], [6.73, 2.274, 22.422], [1.16, 7.44, 18.294], [3.448, 7.458, 17.217], [6.746, 5.74, 20.337], [2.893, 0.525, 21.934], [5.615, 0.524, 22.13], [9.396, 0.523, 23.521], [0.364, 0.524, 22.126], [1.478, 5.776, 22.416], [3.094, 7.425, 19.268], [5.29, 2.273, 23.947], [6.731, 9.274, 22.42], [7.826, 0.492, 19.634], [5.617, 7.523, 22.129], [9.393, 4.024, 23.524], [8.099, 9.277, 23.895], [7.722, 7.5, 19.788], [2.89, 4.024, 21.936], [0.04, 5.774, 23.945], [2.276, 6.22, 14.823], [0.451, 9.423, 16.752], [6.199, 7.879, 15.593], [1.498, 3.98, 15.663], [2.756, 2.723, 14.275], [7.052, 7.208, 17.976], [2.562, 9.105, 12.452], [8.542, 8.267, 16.438], [9.449, 6.014, 13.663], [10.414, 7.537, 15.102], [10.403, 0.681, 14.724], [4.64, 5.092, 14.526], [5.567, 5.961, 16.902], [9.192, 6.078, 19.737], [9.992, 4.031, 14.575], [9.948, 3.413, 10.682], [6.31, 3.566, 13.701], [7.402, 2.345, 15.608]]}, "structure_after_r2SCAN": {"cell_angstrom": [10.5, 10.5, 29.0], "elements": "O O O O O O O O O Si O O Si Si O Si Si Si O O O O O O O Si O O O O O Si O O O O O O O O O O Si Si Si O Si O O O Si O O O Si Si O O Si Si Si O Si O Si Si O O Si O Si Si O Hf O O O O O O O Hf Hf O O O Hf Hf O Hf O O O Hf Hf O Hf O O O Hf O O O O O O Hf O O O O Hf O O Hf O Hf Hf O O O O Hf O Hf O O O O O Hf O Hf Hf O Hf Hf O Hf O Hf O O O O O La O O La La La O Tl O La O O Tl La O", "tags": "100100010010101110101101110110001101111000110010000000101110111110110000222121121221112121122211111112121211212221111122122112111222221221222122111111111111111111", "positions_angstrom": [[2.841, 2.035, 9.963], [7.977, 2.748, 6.68], [0.426, 9.484, 7.263], [7.121, 10.236, 10.883], [2.584, 2.646, 5.553], [4.185, 0.449, 6.014], [9.515, 9.741, 5.076], [1.87, 5.52, 9.851], [2.039, 4.202, 7.579], [7.746, 1.691, 7.876], [0.388, 9.194, 11.82], [6.371, 1.012, 7.419], [2.175, 0.778, 9.236], [0.568, 9.525, 5.636], [4.299, 2.364, 12.11], [5.277, 4.968, 9.412], [1.862, 5.189, 11.48], [9.56, 9.828, 8.05], [5.061, 0.841, 9.846], [1.297, 8.131, 5.139], [8.271, 6.189, 10.0], [3.007, 9.873, 9.465], [8.597, 4.931, 5.439], [7.127, 7.81, 11.852], [7.623, 2.001, 9.477], [2.722, 2.386, 12.711], [0.085, 3.268, 6.051], [7.358, 0.886, 17.661], [5.659, 6.003, 10.598], [8.351, 9.051, 7.295], [9.152, 0.88, 7.88], [5.559, 10.349, 6.672], [4.927, 3.519, 9.948], [0.486, 5.78, 12.009], [2.138, 6.81, 7.314], [0.728, 0.562, 9.811], [9.505, 9.299, 9.566], [7.164, 2.246, 12.04], [1.923, 3.583, 11.846], [9.245, 4.48, 8.023], [2.243, 1.184, 7.705], [7.773, 6.522, 7.39], [7.13, 6.311, 11.201], [6.225, 9.165, 11.676], [9.147, 3.828, 6.514], [1.614, 5.299, 5.256], [4.353, 2.161, 10.49], [8.038, 7.598, 5.053], [1.598, 0.23, 5.303], [6.657, 4.666, 8.65], [1.607, 3.85, 6.061], [4.051, 5.562, 8.573], [10.165, 6.702, 6.419], [6.602, 9.758, 5.532], [7.724, 1.242, 10.956], [1.216, 6.734, 5.979], [2.189, 0.903, 12.417], [8.236, 10.572, 15.336], [4.644, 9.82, 9.38], [2.69, 1.112, 6.136], [7.146, 1.043, 16.047], [3.138, 5.844, 12.249], [10.232, 10.161, 10.752], [5.565, 9.828, 12.97], [3.652, 6.264, 13.775], [8.066, 5.465, 8.57], [7.55, 5.261, 12.321], [9.277, 0.846, 11.338], [8.619, 6.443, 6.017], [5.19, 9.317, 7.904], [2.451, 5.576, 8.327], [8.099, 9.102, 5.683], [5.779, 4.323, 22.008], [4.31, 7.824, 23.396], [3.014, 2.577, 23.771], [5.655, 0.568, 15.588], [5.456, 9.573, 23.821], [4.261, 5.926, 18.964], [2.855, 9.396, 14.802], [8.309, 4.325, 21.818], [7.614, 5.338, 15.139], [6.896, 6.073, 22.299], [1.645, 2.576, 22.296], [1.862, 2.637, 20.221], [1.969, 0.89, 18.232], [7.513, 4.51, 17.771], [1.646, 9.575, 22.294], [0.452, 5.796, 18.692], [0.207, 2.573, 23.822], [4.986, 9.316, 14.849], [10.229, 5.566, 16.833], [3.015, 9.578, 23.768], [3.013, 6.08, 23.77], [4.309, 0.823, 23.398], [0.694, 2.506, 18.523], [4.292, 2.532, 19.396], [3.31, 4.243, 19.696], [5.013, 8.812, 10.594], [1.97, 4.213, 18.062], [4.3, 7.703, 13.505], [3.345, 0.763, 19.713], [3.059, 7.825, 21.811], [4.181, 9.506, 19.288], [5.454, 6.073, 23.821], [9.183, 9.1, 18.746], [8.264, 6.076, 23.775], [7.341, 2.588, 20.111], [8.082, 4.475, 19.675], [0.529, 4.326, 22.009], [7.045, 9.624, 20.197], [0.53, 7.826, 22.008], [0.208, 9.575, 23.821], [9.56, 7.825, 23.401], [9.99, 3.966, 19.228], [9.95, 1.028, 19.173], [8.794, 4.134, 16.226], [10.405, 2.75, 16.673], [0.55, 9.816, 18.612], [4.308, 4.323, 23.399], [8.31, 0.825, 21.817], [1.784, 9.554, 20.154], [8.266, 2.577, 23.776], [8.311, 7.824, 21.817], [1.768, 8.173, 15.973], [1.926, 6.014, 20.117], [6.897, 2.575, 22.301], [1.3, 7.717, 18.147], [3.597, 7.791, 17.057], [6.901, 6.035, 20.222], [3.059, 0.826, 21.812], [5.781, 0.825, 22.009], [9.562, 0.824, 23.4], [0.531, 0.825, 22.005], [1.644, 6.077, 22.295], [3.232, 7.735, 19.121], [5.456, 2.574, 23.826], [6.897, 9.575, 22.298], [7.982, 0.771, 19.536], [5.783, 7.824, 22.008], [9.559, 4.324, 23.403], [8.265, 9.578, 23.774], [7.871, 7.796, 19.686], [3.057, 4.325, 21.815], [0.206, 6.075, 23.824], [2.322, 6.433, 14.743], [0.56, 9.697, 16.634], [6.32, 8.11, 15.494], [1.565, 4.199, 15.548], [2.77, 2.803, 14.239], [7.198, 7.496, 17.876], [2.587, 9.203, 12.407], [8.639, 8.6, 16.366], [9.448, 6.287, 13.621], [10.468, 7.792, 15.008], [10.501, 0.932, 14.63], [4.645, 5.204, 14.482], [5.735, 6.191, 16.811], [9.34, 6.371, 19.603], [10.028, 4.261, 14.454], [9.74, 3.576, 11.111], [6.328, 3.677, 13.676], [7.442, 2.588, 15.545]]}, "run_times": ["melt and quench of 2 cells with the learned potential PET-MAD, 64 runs (162 atoms): 4,202 to 8,250 s each on 4 vCPUs (AMD EPYC).", "r²SCAN relaxation, 127 runs (162 atoms): 141 to 1,299 s each on 16 vCPUs (AMD EPYC, Intel Xeon).", "HSE06 single point, 4 runs (162 atoms): 503 to 770 s each on 16 vCPUs (AMD EPYC, Intel Xeon)."]}